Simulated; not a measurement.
{"formula": "SrIn2Se4", "space_group": "Fddd", "property": "refractive index and optical absorption", "method": {"name": "r²SCAN+rVV10 by independent particles, moved to HSE06's gap, without excitons, local fields, phonons or spin–orbit coupling", "program": "dft", "known_error": "In our tests on 54 crystals with direct gaps over 1.2 eV, it missed the refractive index measured below the gap by 3% on average, while Abbe numbers were about a quarter too high, and absorption near the edge was often only half the measured."}, "notes": ["The onsets share the error of HSE06's gap. In our tests on 150 semiconductors to which it gave 1 to 4 eV, HSE06 missed the measured gap by 0.3 eV on average, and was up to about 1 eV too narrow in ionic ones.", "The remaining notes are on the crystal's structure and ground state.", "The gap in r²SCAN+rVV10 is typically 20 to 30% too narrow, by our tests."], "caution": "Some of these results are doubtful; see the notes after them.", "values": {"refractive_index_at_long_wavelengths": 2.5, "electronic_permittivity": 6.24, "refractive_index_at_589_nm": 2.71, "refractive_index_at_589_nm_by_polarisation": {"along a": 2.91, "along b": 2.6, "along c": 2.62}, "birefringence_at_long_wavelengths": 0.227, "birefringence_at_589_nm": 0.309, "abbe_number": null, "onset_of_direct_absorption_at_1_per_μm_eV": 2.6, "onset_above_band_gap_eV": 0.05, "onset_of_direct_absorption_at_10_per_μm_eV": 3.22, "direct_absorption_at_589_nm_per_μm": 0, "efficiency_of_an_ideal_solar_cell_0.5_μm_thick_by_direct_absorption_percent": 10.5}, "structure": {"origin_choice": 2, "cell": {"a": 13.551, "b": 21.907, "c": 21.977}, "sites": [["Sr", "8a", 0.125, 0.125, 0.125], ["Sr", "8b", 0.125, 0.125, 0.625], ["Sr", "16f", 0.125, 0.3722, 0.125], ["In", "32h", 0.0883, 0.0001, 0.9458], ["In", "32h", 0.1248, 0.2506, 0.4888], ["Se", "32h", 0.0014, 0.0901, 0.4999], ["Se", "32h", 0.0012, 0.3409, 0.2498], ["Se", "32h", 0.0094, 0.0014, 0.1577], ["Se", "32h", 0.0178, 0.2514, 0.5889]], "relaxed_in": "r²SCAN+rVV10", "starting_structure": "a calculated one from the Materials Project"}, "ground_state": {"method": "r²SCAN+rVV10", "program": "dft", "energy_above_hull_meV_per_atom": 0, "magnetic_order": "none"}, "notes_on_the_results": {"notes": ["Every transition is moved up by 0.42 eV, which makes the least direct gap 2.55 eV, as in HSE06. That is also its band gap.", "The transition across r²SCAN+rVV10's least direct gap, at Γ, is allowed: its Kane energy 2|p|²/m is 4.27 eV, as a mean over polarisations (13 along a, 0.00 along b and 0.00 along c). Another strong transition lies only 0.09 eV higher, and isn't counted.", "Some polarisation reaches 1 per μm at 2.56 eV, and at 2.69 eV all of them do, a spread of 0.13 eV. By axis, it is first reached at 2.56 eV along a, 2.64 eV along b and 2.69 eV along c.", "Up to 10 eV, the mean ε₂, smoothed by 0.1 eV, has peaks of 9.0 at 4.2 eV and 9.1 at 6.6 eV.", "The mean index rises by 0.2643 from 656 to 486 nm, for an Abbe number of 6.5, which doesn't count, since the crystal absorbs at or near those wavelengths.", "Sunlight (AM1.5G) offers 5.6 mA/cm² above the band gap of 2.55 eV, of which a film 500 nm thick on a mirror, with no reflection at its front, absorbs 5.1. With only the radiative loss of a perfect absorber with that gap, a film's efficiency would be 10.5%.", "Spin–orbit coupling, which is left out, narrows the band gap by 0.10 eV, and may move the onsets by as much."]}, "run_times": {"this_property": ["HSE06 single point with band energies (56 atoms, 4 k-points, bands at 2 k-points): 63 s on 32 vCPUs (AMD EPYC).", "r²SCAN+rVV10 single point with independent-particle optics (56 atoms, 16 k-points, 725 bands, k·p interpolation between the k-points): 4.1 min on 16 vCPUs (AMD EPYC).", "r²SCAN+rVV10 single point with independent-particle optics (56 atoms, 16 k-points, 1 k-point for the optics, 142 empty bands): 2.0 min on 16 vCPUs (AMD EPYC).", "Together these used 2.2 vCPU-hours."]}}